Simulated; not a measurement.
{"formula": "C13H9NO4", "space_group": "P-1", "property": "spin–orbit splittings at the band edges", "method": {"name": "r²SCAN with spin–orbit coupling", "program": "dft", "known_error": "In our tests on 11 semiconductors with no atom heavier than tellurium, r²SCAN's split-off energies were typically 5% under the measured ones (in Carrier and Wei, arXiv:cond-mat/0403409), while its gaps are usually too narrow, and its spin splittings have had only one test against measurement (Sakano et al., arXiv:1205.3005)."}, "notes": ["The bands, and so the gap, were made self-consistent with spin–orbit coupling, with no atom moved.", "The crystal has an inversion, which with time reversal keeps every level twofold, so no band's spins are split.", "Coordinates of k are in the reciprocal axes of the conventional cell."], "caution": "The crystal's structure or ground state is in some doubt; see the notes after the results.", "structure": {"cell": {"a": 6.867, "b": 8.591, "c": 9.353, "alpha": 68.68, "beta": 79.23, "gamma": 75.98}, "sites": [["C", "2i", 0.0145, 0.3533, 0.2248], ["C", "2i", 0.0164, 0.7728, 0.4527], ["C", "2i", 0.0303, 0.8393, 0.2908], ["C", "2i", 0.1354, 0.3237, 0.4618], ["C", "2i", 0.1355, 0.7384, 0.6934], ["C", "2i", 0.1493, 0.3841, 0.3017], ["C", "2i", 0.1544, 0.8053, 0.5283], ["C", "2i", 0.1708, 0.9369, 0.2049], ["C", "2i", 0.2356, 0.29, 0.7041], ["C", "2i", 0.2613, 0.3551, 0.5482], ["C", "2i", 0.2691, 0.6997, 0.9227], ["C", "2i", 0.2998, 0.9035, 0.4405], ["C", "2i", 0.3056, 0.9685, 0.2821], ["H", "2i", 0.0327, 0.3964, 0.1001], ["H", "2i", 0.1244, 0.7439, 0.9813], ["H", "2i", 0.1755, 0.9899, 0.0803], ["H", "2i", 0.2665, 0.4553, 0.2371], ["H", "2i", 0.2995, 0.5609, 0.9561], ["H", "2i", 0.3758, 0.4314, 0.4919], ["H", "2i", 0.3904, 0.74, 0.952], ["H", "2i", 0.4046, 0.9271, 0.4996], ["H", "2i", 0.4151, 0.0467, 0.2144], ["O", "2i", 0.1007, 0.1903, 0.7882], ["O", "2i", 0.2696, 0.7739, 0.7587], ["O", "2i", 0.3158, 0.2562, 0.9403], ["O", "2i", 0.4779, 0.4129, 0.7356], ["N", "2i", 0.35, 0.3214, 0.7982]], "relaxed_in": "r²SCAN+rVV10", "starting_structure": "a measured one from the Crystallography Open Database"}, "values": {"r²SCAN_gap_without_the_coupling_eV": 1.06, "r²SCAN_gap_with_the_coupling_eV": 1.06, "valence_top_at": "near k = (0.48, 0.08, 0.48)", "conduction_bottom_at": "near k = (0.18, 0.25, −0.36)", "valence_spin_splitting_meV": 0, "valence_spin_splitting_coefficient_α_eV_Å": 0, "conduction_spin_splitting_meV": 0, "conduction_spin_splitting_coefficient_α_eV_Å": 0}, "ground_state": {"method": "r²SCAN+rVV10", "program": "dft", "energy_above_hull_meV_per_atom": 372, "magnetic_order": "none"}, "notes_on_the_results": {"notes": ["Without the coupling, neither edge is a threefold level that lies clear of the other bands, so no split-off energy is given.", "The remaining notes are on the crystal's structure and ground state.", "Its volume ends 7% smaller than in the measured structure from which it began. The calculation leaves out thermal and zero-point expansion.", "In our tests on crystals of molecules, so narrow a gap in r²SCAN+rVV10 was typically 25 to 40% narrower than HSE06's, which may itself be too narrow."]}, "run_times": {"this_property": ["r²SCAN single point, 2 runs (54 atoms): 12 s (24 k-points) and 32 s (90 k-points) on 16 vCPUs (Intel Xeon).", "r²SCAN single point with band energies, 2 runs (54 atoms, 24 k-points): 14 s (bands at 24 k-points) and 47 s (bands at 93 k-points) on 16 vCPUs (Intel Xeon).", "r²SCAN+SOC single point with band energies (54 atoms, 24 k-points, with a search for the band edges over many further k-points): 34 s on 16 vCPUs (Intel Xeon).", "Together these used 37 vCPU-minutes."]}}